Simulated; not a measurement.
{"formula": "BaPdZn", "space_group": "P6_3/mmc", "property": "relaxed structure and formation energy", "method": {"name": "r²SCAN", "program": "dft", "known_error": "On alloys and other crystals with few anions or none in our tests, it missed measured formation enthalpies by 0.05 eV per atom and volumes by 1.5% on average. Its competing phases and elements may have used any of our builds. Put on one zero, their energies agreed within 0.13 meV per atom in nine of ten, but about one magnetic run in fifty ended in another state."}, "notes": ["A learned potential took the relaxation's first steps, and DFT finished it. No distortion of lower symmetry was looked for, except any that an order of spins or orbitals brings, so the crystal may be unstable against one.", "The hull is built from a list of measured and predicted phases of these elements, in the same method. Most of those were relaxed by a learned potential and then loosely by DFT, which in a few left the potential's cell as it was.", "In our tests the cohesive energies of 22 transition metals missed by 0.4 eV per atom on average, and a compound carries its elements' errors in proportion.", "The states at the Fermi level are averaged over about 0.1 eV.", "The formation energy is relative to bcc Ba, fcc Pd (ferromagnetic in r²SCAN, unlike the real metal; the moments lower that metal by about 10 meV per Pd atom) and hcp Zn."], "values": {"formation_energy_eV_per_atom": -0.546, "energy_above_hull_meV_per_atom": 0, "cohesive_energy_eV_per_atom": 3.08, "band_gap_eV": 0.0, "states_at_fermi_level_per_eV_per_atom": 0.49, "unenhanced_sommerfeld_coefficient_mJ_per_K2_per_mol_of_atoms": 1.16, "density_g_per_cm3": 6.43, "volume_Å3_per_atom": 26.63, "magnetic_order": "none", "dimensions_of_bonding": 3, "is_polar": false, "nearest_neighbours_Å": {"Pd–Zn": 2.58, "Ba–Pd": 3.46}, "neighbours": {"Ba": "6 Pd at 3.46 Å and 6 Zn at 3.46 Å", "Pd": "3 Zn at 2.58 Å and 6 Ba at 3.46 Å", "Zn": "3 Pd at 2.58 Å and 6 Ba at 3.46 Å"}, "lowest_mixture_of_other_formulas": [{"formula": "Ba2PdZn", "space_group": "R3m", "share_of_atoms": 0.444, "formation_energy_eV_per_atom": -0.456, "structure_is_from": "OQMD"}, {"formula": "BaPd3Zn2", "space_group": "P6/mmm", "share_of_atoms": 0.333, "formation_energy_eV_per_atom": -0.656, "structure_is_from": "Alexandria"}, {"formula": "BaPdZn2", "space_group": "Cmcm", "share_of_atoms": 0.222, "formation_energy_eV_per_atom": -0.471, "structure_is_from": "OQMD"}], "energy_above_that_mixture_meV_per_atom": -20}, "structure": {"cell": {"a": 4.467, "c": 9.248}, "sites": [["Ba", "2a", 0, 0, 0], ["Pd", "2c", "1/3", "2/3", 0.25], ["Zn", "2d", "1/3", "2/3", 0.75]], "relaxed_in": "r²SCAN", "before_relaxation": {"source": "a calculated one from the Open Quantum Materials Database", "space_group": "P6_3/mmc", "cell": {"a": 4.532, "c": 9.16}, "sites": [["Ba", "2a", 0, 0, 0], ["Pd", "2c", "1/3", "2/3", 0.25], ["Zn", "2d", "1/3", "2/3", 0.75]]}}, "notes_on_the_results": {"notes": ["Another structure of this formula, one from Alexandria in space group P2_13, lies 32 meV per atom above the crystal.", "The relaxed crystal is itself among the listed phases, one from OQMD.", "No lower state came from starting with parallel spins."]}, "run_times": {"relaxation_and_ground_state": ["The learned potential PET-MAD, first guess at the structure, which DFT may not use (6 atoms): 12 s on 4 vCPUs (AMD EPYC).", "r²SCAN single point, 5 runs (6 atoms): from 7 s (256 k-points, light settings) to 14 s (256 k-points, spin-polarised, light settings) on 4 vCPUs (AMD EPYC), summing to 54 s.", "r²SCAN relaxation (6 atoms, 324 k-points, 5 steps): 15 s on 4 vCPUs (AMD EPYC).", "r²SCAN single point with band energies (6 atoms, 405 k-points, bands at 128 k-points): 25 s on 4 vCPUs (AMD EPYC).", "Together these used 7.1 vCPU-minutes."]}}